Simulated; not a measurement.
{"formula": "BiScO4", "space_group": "P2/c", "property": "dielectric response", "method": {"name": "r²SCAN perturbation theory, at 0 K", "program": "dft", "known_error": "In our tests of r²SCAN on salts of Pb or Bi, without spin–orbit coupling, the static permittivity was typically 17% from the measured one and up to 68% (12 crystals), and no electronic permittivity under 10 was compared with a measurement."}, "notes": ["The indices and the reflectance, at normal incidence, hold well below the gap and above the vibrations, and the polarisability is by Clausius and Mossotti's relation. A single permittivity is a mean over directions, and the single index and the reflectance follow from the mean electronic permittivity. The principal indices are listed lowest first, and the birefringence is their spread.", "Tensors have x along a and y in the plane of a and b, and a Born tensor is that of the atom at its site's listed position, with a row for each direction of the field. An element's sites are numbered in the structure's order.", "The listed frequencies are harmonic, at Γ and transverse, with each degenerate set given once. Stability away from Γ wasn't calculated.", "The remaining notes are on the crystal's structure and ground state.", "The gap in r²SCAN is typically 20 to 30% too narrow, by our tests."], "caution": "Some of these results are doubtful; see the notes after them.", "values": {"static_permittivity": 17.7, "electronic_permittivity": 5.42, "ionic_permittivity": 12.3, "refractive_index": 2.33, "principal_refractive_indices": [2.247, 2.322, 2.413], "birefringence": 0.166, "reflectance_below_the_gap": 0.159, "electronic_polarisability_Å3_per_formula_unit": 10.8, "static_permittivity_tensor": [[17.4, 0, 0.3], [0, 17.5, 0], [0.3, 0, 18.2]], "electronic_permittivity_tensor": [[5.38, 0, 0.38], [0, 5.39, 0], [0.38, 0, 5.49]], "born_charges_e": [{"site": "Bi", "mean": 5.03, "tensor": [[4.47, 0, 0.32], [0, 5.17, 0], [0.27, 0, 5.45]]}, {"site": "Sc", "mean": 4.41, "tensor": [[4.7, 0, -0.1], [0, 4.15, 0], [0.13, 0, 4.37]]}, {"site": "O1", "mean": -2.25, "tensor": [[-2.05, -0.59, 0.59], [-0.68, -2.24, -0.11], [0.41, -0.21, -2.45]]}, {"site": "O2", "mean": -2.47, "tensor": [[-2.53, -0.78, -0.7], [-0.92, -2.41, -0.07], [-0.62, 0.21, -2.46]]}], "infrared_active_frequencies_cm-1": [151, 194, 210, 231, 252, 291, 324, 366, 428, 436, 462, 509, 535, 577, 603], "permittivity_that_each_adds": [1.21, 0.36, 1.85, 0.0, 2.67, 0.0, 1.2, 1.68, 1.2, 0.37, 0.9, 0.08, 0.68, 0.0, 0.08], "other_optical_frequencies_cm-1": [117, 119, 157, 186, 220, 255, 269, 279, 352, 355, 388, 423, 438, 459, 571, 594, 610, 674], "highest_polar_longitudinal_frequency_cm-1": 689}, "structure": {"cell": {"a": 4.903, "b": 5.804, "c": 5.324, "beta": 91.31}, "sites": [["Bi", "2e", 0, 0.1751, 0.25], ["Sc", "2f", 0.5, 0.6643, 0.25], ["O", "4g", 0.2291, 0.1057, 0.9253], ["O", "4g", 0.2723, 0.3964, 0.4205]], "relaxed_in": "r²SCAN", "starting_structure": "a calculated one from the Open Quantum Materials Database"}, "ground_state": {"method": "r²SCAN", "program": "dft", "energy_above_hull_meV_per_atom": 23, "magnetic_order": "none"}, "notes_on_the_results": {"notes": ["The k-mesh may be coarse for the vibrations. It wasn't refined further, since a small error in their forces would change the static permittivity by under 4%.", "Of the 12.3 that the ions add to the mean permittivity, 2.67 comes from the vibration at 252 cm⁻¹ (kinetic energy 75% O and 23% Sc), 1.85 from that at 210 cm⁻¹ (66% O, 22% Sc and 12% Bi) and 1.68 from that at 366 cm⁻¹ (61% O and 35% Sc). The lowest vibration that adds 0.1 or more is at 151 cm⁻¹ (88% O), and adds 1.21. The polar vibrations' mean frequency, weighted by what each adds and taken over inverse squares, is 256 cm⁻¹.", "The lowest optical vibration's kinetic energy is 94% Bi, and the highest one's 99% O.", "The structure's symmetry forbids piezoelectricity."]}, "run_times": {"this_property": ["r²SCAN DFPT Γ-point phonons, permittivity and Born charges with their ground state (12 atoms, 96 k-points, further k-points of its own for the field's response): 53 s on 16 vCPUs (AMD EPYC)."]}}